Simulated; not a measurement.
{"formula": "Rb4AgI2Br", "space_group": "P2/m", "property": "refractive index and optical absorption", "method": {"name": "r²SCAN+rVV10 by independent particles, moved to HSE06's gap, without excitons, local fields, phonons or spin–orbit coupling", "program": "dft", "known_error": "In our tests on 54 crystals with direct gaps over 1.2 eV, it missed the refractive index measured below the gap by 3% on average, while Abbe numbers were about a quarter too high, and absorption near the edge was often only half the measured."}, "notes": ["If p, d or f levels of I form a band edge, spin–orbit coupling mixes them, which can shrink the spread between polarisations.", "The onsets share the error of HSE06's gap. In our tests on 80 compounds of Cu or Ag, HSE06 missed the measured gap by 0.35 eV on average, and was usually too narrow.", "Coordinates of k are in the reciprocal axes of the conventional cell.", "The remaining notes are on the crystal's structure and ground state.", "r²SCAN+rVV10 puts Cu's and Ag's filled d levels too high, so such a compound's gap is typically 1 to 2 eV too narrow, and can close."], "structure": {"cell": {"a": 8.751, "b": 5.036, "c": 8.772, "beta": 109.28}, "sites": [["Rb", "2m", 0.2357, 0, 0.7403], ["Rb", "2n", 0.2398, 0.5, 0.2522], ["Ag", "1a", 0, 0, 0], ["I", "1e", 0.5, 0.5, 0], ["I", "1g", 0.5, 0, 0.5], ["Br", "1f", 0, 0.5, 0.5]], "relaxed_in": "r²SCAN+rVV10", "starting_structure": "a calculated one from the Alexandria database"}, "values": {"refractive_index_at_long_wavelengths": 1.84, "electronic_permittivity": 3.39, "refractive_index_at_589_nm": 2.01, "refractive_index_at_589_nm_by_polarisation": {"at 10° from a": 1.96, "at 30° from c": 1.97, "along b": 2.11}, "birefringence_at_long_wavelengths": 0.034, "birefringence_at_589_nm": 0.152, "abbe_number": null, "onset_of_direct_absorption_at_1_per_μm_eV": 2.54, "onset_above_band_gap_eV": 0.0, "onset_of_direct_absorption_at_10_per_μm_eV": 2.69, "direct_absorption_at_589_nm_per_μm": 0, "efficiency_of_an_ideal_solar_cell_0.5_μm_thick_by_direct_absorption_percent": 11.7}, "ground_state": {"method": "r²SCAN+rVV10", "program": "dft", "energy_above_hull_meV_per_atom": 83, "magnetic_order": "none"}, "notes_on_the_results": {"notes": ["Every transition is moved up by 0.22 eV, which makes the least direct gap 2.54 eV, as in HSE06. That is also its band gap.", "The transition across r²SCAN+rVV10's least direct gap, at the zone-boundary point k = (0, 0.5, 0), is allowed: its Kane energy 2|p|²/m is 1.84 eV, as a mean over polarisations.", "Some polarisation reaches 1 per μm at 2.54 eV, and at 3.06 eV all of them do, a spread of 0.52 eV. The first polarisation lies along b and the last at 11° from a, 90° apart.", "Up to 10 eV, the mean ε₂, smoothed by 0.1 eV, has peaks of 4.4 at 3.6 eV, 2.7 at 6.4 eV, 2.8 at 7.4 eV and 3.9 at 9.2 eV.", "The mean index rises by 0.4236 from 656 to 486 nm, for an Abbe number of 2.4, which doesn't count, since the crystal absorbs at or near those wavelengths.", "Sunlight (AM1.5G) offers 5.7 mA/cm² above the band gap of 2.54 eV, of which a film 500 nm thick on a mirror, with no reflection at its front, absorbs 5.7. With only the radiative loss of a perfect absorber with that gap, a film's efficiency would be 11.7%."]}, "run_times": {"this_property": ["HSE06 single point with band energies (8 atoms, 45 k-points, bands at 7 k-points): 27 s on 16 vCPUs (Intel Xeon).", "r²SCAN+rVV10 single point with independent-particle optics (8 atoms, 54 k-points, 108 bands, k·p interpolation between the k-points): 78 s on 4 vCPUs (Intel Xeon).", "r²SCAN+rVV10 single point with independent-particle optics (8 atoms, 54 k-points, 1 k-point for the optics, 20 empty bands): 43 s on 4 vCPUs (Intel Xeon).", "Together these used 15 vCPU-minutes."]}}